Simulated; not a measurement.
{"material": "amorphous SiO₂/largely crystalline HfO₂ with an oxide layer of 75% Ti and 25% Tc", "family": "dipole layers between amorphous silica and largely crystalline hafnia", "design": {"dopant": "Tc", "codopant": "Ti", "share": 75}, "added_cations_1e14_per_cm2": {"Tc": 1.81, "Ti": 5.44}, "method": "Learned potentials made this structure. NEP89 quenched the two films, and PET-MAD relaxed them, and then, with every mass set to 25 u, melted the middle of the stack at 5000 K, held it at 3200 K for 4.5 ps, cooled it to 1400 K in 9 ps and then to 100 K, and relaxed it. r²SCAN at 500 eV (PAW, Γ point, dipole correction) then relaxed it for up to 12 steps, towards 0.12 eV/Å. Atoms tagged 0 stayed where the potentials put them, and those tagged 2 moved as one body. The undoped stacks' and crystalline oxides' values were calculated beforehand in the DFT code, with the same PAW files. A threshold shift is the vacuum step of a blank, which is the same stack with a layer of HfO₂, less this stack's. In trials with Tc alone, no chain of bonds joined the silica to the hafnia in 8 of 11 cells. The shift of such a cell is that of two separate faces with the oxide between them, and not of a bonded gate stack.", "check_against_measurements": "This method missed its check: for six elements, differences between mean shifts were 0.32 V off, where 0.25 was allowed and predicting no change gives 0.44. That supports a large change's direction, and not its size. The other quantities are unchecked. No measured shift was compared for Tc. Measured with Ti alone, in other stacks: about +0.25 V for 1 nm of its oxide (Maeng et al., Applied Physics Letters 96, 082905, 2010).", "limits": "There is no silicon channel, gate metal or fixed charge, and the layer was put at the interface by hand. The potentials have no explicit long-range electrostatics. PET-MAD's energies favour large dipoles more than r²SCAN's do, so it probably exaggerates differences between layers. The slab's free faces can set its gap. The melt's height is fixed by an assumed volume for each oxide, which the added thickness mostly repeats.", "note": "This is one small glass. Its step scatters from glass to glass by 0.6 to 1.2 V, depending on the layer, so only the mean of many is a prediction. A state's shares are as the DFT code divides it among the atoms, and another division would give other shares.", "zero_of_the_shifts": "The blank only adds HfO₂ to HfO₂, which should shift nothing, yet its vacuum step lies 0.26 ± 0.05 V from that of the stack with no layer, for an unknown cause. So the zero of these shifts is unsure by about that much, and those from the blank were mostly more negative than the measured ones.", "threshold_shift_of_all_cells_V": {"mean": -0.349, "standard_error": 0.079, "cells": 114, "mean_from_the_stack_with_no_layer": -0.101}, "r2SCAN": {"vacuum_step_hafnia_less_silica_eV": -1.044, "slab_gap_eV": 1.63, "highest_filled_state_shares": {"O": 0.95, "Si": 0.0, "Hf": 0.05, "Tc": 0.0, "Ti": 0.0}, "lowest_empty_state_shares": {"O": 0.47, "Si": 0.0, "Hf": 0.02, "Tc": 0.48, "Ti": 0.02}, "threshold_shift_V": -0.658, "largest_force_left_eV_per_angstrom": 0.659, "dopants": {"Tc": {"effective_coordination_number": 4.29, "oxygen_bond_angstrom": 1.763, "share_of_its_oxygens_on_Si": 0.0, "share_of_its_oxygens_on_Hf": 0.56}, "Ti": {"effective_coordination_number": 4.33, "oxygen_bond_angstrom": 1.862, "share_of_its_oxygens_on_Si": 0.3, "share_of_its_oxygens_on_Hf": 0.39}}, "Si_O_Si_bridges": 44, "oxygens_on_one_Si": 8, "O_O_bonds": 0}, "structure_from_the_learned_potentials": {"cell_angstrom": [10.5, 10.5, 30.0], "elements": "O O O O O Si Si Si Si O Si Si O O O O O O O O Si Si O O Si Si O O O O Si O O Si Si O O Si O O Si Si Si Si O Si O O O O O O Si Si O O O Si O O O O O Si O O O O O Si O O Hf O Hf Hf Hf Hf O O O O O O O O O O O Hf O O O O O O O O O O O O O O Hf Hf Hf O O O O O Hf Hf Hf O O O O O Hf Hf Hf Hf Hf Hf O Hf O Hf Hf O O O O O Hf Hf O O Hf O O O O Tc O O O O Ti O O O Tc O O O Ti Ti Ti O O Ti O O O Ti O O O", "tags": "011010011110010011100101011000111100001111111011100001110000000000111001221111211121211221222121121212211212212121211212122122221122111121222112111111111111111111111111111", "positions_angstrom": [[1.5, 6.109, 8.774], [0.708, 0.855, 12.355], [9.418, 9.614, 12.285], [9.453, 1.032, 5.447], [0.212, 7.42, 12.669], [4.208, 8.184, 6.452], [9.647, 2.476, 6.242], [0.211, 5.846, 13.055], [9.653, 8.162, 11.706], [4.39, 9.84, 11.372], [6.976, 4.206, 9.661], [3.072, 6.487, 8.641], [7.533, 4.379, 8.143], [1.291, 5.141, 12.083], [8.498, 3.562, 5.829], [2.8, 2.696, 7.766], [2.225, 1.268, 10.08], [2.587, 4.161, 10.154], [4.674, 7.709, 13.037], [9.347, 2.106, 7.805], [7.524, 4.675, 6.557], [1.015, 4.443, 10.646], [7.769, 8.031, 7.886], [2.674, 2.474, 12.443], [6.704, 9.218, 7.916], [0.033, 6.696, 9.139], [8.201, 7.466, 11.836], [3.265, 4.152, 5.682], [8.193, 6.123, 6.173], [9.105, 8.671, 5.646], [1.548, 1.858, 11.435], [9.235, 5.227, 12.723], [8.998, 0.643, 9.962], [7.897, 1.445, 10.882], [9.963, 10.041, 5.959], [0.976, 9.902, 5.439], [5.645, 8.907, 6.731], [2.952, 1.328, 8.631], [6.435, 0.762, 10.802], [5.869, 10.018, 13.679], [7.93, 5.882, 11.987], [4.579, 9.341, 12.921], [9.733, 0.548, 12.964], [4.037, 4.825, 10.554], [10.24, 5.262, 9.935], [2.338, 2.895, 6.21], [8.535, 1.502, 12.36], [3.788, 6.399, 10.119], [7.549, 5.457, 10.48], [3.351, 7.867, 7.805], [0.69, 3.065, 6.078], [9.98, 10.101, 7.581], [4.397, 5.188, 6.32], [5.248, 10.417, 10.104], [5.885, 9.154, 9.315], [5.344, 4.144, 9.837], [5.934, 4.643, 6.117], [2.359, 10.478, 6.054], [3.961, 5.355, 7.888], [3.424, 9.337, 5.632], [2.252, 0.192, 7.686], [2.692, 1.472, 5.46], [4.458, 0.77, 8.895], [8.807, 7.499, 6.779], [10.143, 7.243, 7.642], [4.354, 6.725, 5.705], [10.223, 7.926, 10.164], [0.463, 2.953, 10.887], [7.674, 2.906, 10.273], [9.003, 0.622, 8.362], [7.481, 0.161, 7.933], [3.315, 9.817, 13.838], [3.842, 5.055, 24.132], [4.992, 3.304, 24.557], [7.875, 8.795, 20.457], [5.365, 3.263, 18.922], [0.421, 6.762, 18.979], [9.205, 1.036, 16.48], [10.242, 3.314, 24.561], [1.836, 3.535, 18.088], [8.811, 1.946, 18.437], [6.564, 3.291, 20.841], [2.55, 3.312, 24.508], [5.618, 3.818, 16.814], [5.313, 5.056, 22.743], [2.12, 5.796, 18.784], [9.133, 10.484, 20.35], [5.312, 8.557, 22.74], [10.239, 10.313, 24.556], [5.083, 10.213, 18.421], [7.797, 10.311, 24.506], [7.839, 8.561, 22.549], [5.313, 1.559, 22.738], [6.68, 10.384, 21.002], [2.548, 10.309, 24.503], [6.088, 5.961, 15.26], [6.697, 6.586, 17.664], [2.592, 1.564, 22.548], [9.133, 3.082, 20.665], [2.59, 8.563, 22.544], [0.108, 6.905, 17.041], [4.989, 10.308, 24.553], [4.987, 6.806, 24.556], [4.649, 5.18, 19.091], [5.404, 7.027, 19.278], [1.178, 10.314, 23.03], [2.492, 1.564, 20.471], [7.841, 5.06, 22.551], [10.238, 6.81, 24.557], [4.933, 2.192, 14.287], [7.796, 6.814, 24.506], [9.557, 8.133, 19.683], [6.431, 3.308, 23.031], [7.783, 1.535, 20.289], [1.181, 3.314, 23.032], [2.026, 0.522, 16.526], [1.427, 6.88, 20.93], [7.842, 1.563, 22.55], [6.968, 6.783, 20.702], [7.799, 3.311, 24.508], [2.96, 5.115, 20.378], [3.84, 8.557, 24.129], [9.09, 8.56, 24.134], [8.052, 4.783, 20.396], [6.427, 6.807, 23.032], [9.094, 5.06, 24.135], [2.546, 6.812, 24.499], [3.845, 1.557, 24.132], [1.356, 3.367, 20.787], [10.428, 3.063, 19.015], [6.429, 10.309, 23.031], [0.062, 8.563, 22.744], [3.848, 3.098, 20.274], [6.198, 1.384, 18.895], [3.77, 2.007, 17.743], [4.079, 8.405, 18.721], [9.094, 1.563, 24.135], [2.761, 8.576, 20.396], [0.064, 1.566, 22.745], [2.591, 5.058, 22.546], [1.176, 6.812, 23.028], [1.435, 10.198, 20.972], [2.54, 2.978, 15.357], [0.062, 5.062, 22.742], [4.036, 6.919, 20.811], [6.754, 5.151, 16.643], [0.734, 5.749, 14.56], [0.989, 1.254, 19.113], [7.236, 0.989, 15.948], [4.289, 4.687, 12.168], [5.711, 0.676, 15.088], [2.937, 7.746, 16.001], [1.422, 8.681, 18.881], [0.96, 8.871, 15.125], [2.183, 2.275, 16.866], [3.786, 0.052, 19.956], [9.839, 10.049, 17.582], [9.702, 0.681, 14.564], [0.088, 9.958, 19.216], [1.182, 7.154, 15.679], [5.037, 6.0, 13.517], [4.692, 10.276, 16.404], [0.213, 2.392, 16.834], [2.642, 9.448, 15.489], [7.132, 4.369, 18.69], [9.756, 5.098, 19.287], [6.558, 8.876, 18.912], [3.724, 3.355, 13.645], [8.287, 4.639, 16.204], [3.926, 4.956, 14.53], [6.657, 5.542, 12.89]]}, "structure_after_r2SCAN": {"cell_angstrom": [10.5, 10.5, 30.0], "elements": "O O O O O Si Si Si Si O Si Si O O O O O O O O Si Si O O Si Si O O O O Si O O Si Si O O Si O O Si Si Si Si O Si O O O O O O Si Si O O O Si O O O O O Si O O O O O Si O O Hf O Hf Hf Hf Hf O O O O O O O O O O O Hf O O O O O O O O O O O O O O Hf Hf Hf O O O O O Hf Hf Hf O O O O O Hf Hf Hf Hf Hf Hf O Hf O Hf Hf O O O O O Hf Hf O O Hf O O O O Tc O O O O Ti O O O Tc O O O Ti Ti Ti O O Ti O O O Ti O O O", "tags": "011010011110010011100101011000111100001111111011100001110000000000111001221111211121211221222121121212211212212121211212122122221122111121222112111111111111111111111111111", "positions_angstrom": [[1.5, 6.109, 8.774], [0.597, 0.81, 12.255], [9.312, 9.577, 12.301], [9.453, 1.032, 5.447], [0.009, 7.368, 12.905], [4.208, 8.184, 6.452], [9.647, 2.476, 6.242], [0.053, 5.71, 13.054], [9.58, 8.112, 11.766], [4.262, 9.845, 11.254], [6.886, 4.158, 9.618], [3.072, 6.487, 8.641], [7.533, 4.379, 8.143], [1.134, 5.183, 11.975], [8.498, 3.562, 5.829], [2.8, 2.696, 7.766], [2.186, 1.266, 10.054], [2.5, 4.137, 10.105], [4.314, 7.719, 12.863], [9.347, 2.106, 7.805], [7.524, 4.675, 6.557], [0.918, 4.423, 10.554], [7.769, 8.031, 7.886], [2.478, 2.516, 12.395], [6.704, 9.218, 7.916], [0.026, 6.686, 9.132], [8.131, 7.415, 11.789], [3.265, 4.152, 5.682], [8.193, 6.123, 6.173], [9.105, 8.671, 5.646], [1.426, 1.843, 11.363], [9.082, 5.138, 12.66], [8.98, 0.617, 9.958], [7.84, 1.417, 10.833], [9.963, 10.041, 5.959], [0.976, 9.902, 5.439], [5.645, 8.907, 6.731], [2.952, 1.328, 8.631], [6.402, 0.698, 10.804], [5.783, 9.903, 13.516], [7.764, 5.858, 12.007], [4.426, 9.34, 12.794], [9.636, 0.545, 12.908], [3.977, 4.754, 10.477], [10.154, 5.217, 9.799], [2.338, 2.895, 6.21], [8.464, 1.518, 12.302], [3.777, 6.352, 10.112], [7.348, 5.387, 10.53], [3.351, 7.867, 7.805], [0.69, 3.065, 6.078], [9.98, 10.101, 7.581], [4.397, 5.188, 6.32], [5.219, 10.391, 10.069], [5.876, 9.127, 9.303], [5.253, 4.041, 9.73], [5.934, 4.643, 6.117], [2.359, 10.478, 6.054], [3.961, 5.355, 7.888], [3.424, 9.337, 5.632], [2.252, 0.192, 7.686], [2.692, 1.472, 5.46], [4.458, 0.77, 8.895], [8.807, 7.499, 6.779], [10.143, 7.243, 7.642], [4.354, 6.725, 5.705], [10.268, 7.832, 10.278], [0.355, 2.936, 10.795], [7.592, 2.847, 10.181], [9.003, 0.622, 8.362], [7.481, 0.161, 7.933], [3.267, 10.018, 13.716], [3.373, 5.52, 23.714], [4.523, 3.768, 24.139], [7.424, 9.251, 20.056], [4.829, 3.654, 18.65], [-0.026, 7.241, 18.518], [8.775, 1.377, 16.238], [9.773, 3.778, 24.143], [1.676, 3.733, 17.796], [8.58, 2.489, 18.066], [6.123, 3.754, 20.457], [2.081, 3.776, 24.09], [5.148, 4.11, 16.514], [4.844, 5.52, 22.325], [1.445, 5.93, 18.424], [8.693, 10.936, 19.972], [4.843, 9.021, 22.322], [9.77, 10.777, 24.138], [4.598, 10.752, 18.217], [7.328, 10.776, 24.088], [7.37, 9.025, 22.131], [4.844, 2.023, 22.32], [6.247, 10.865, 20.57], [2.079, 10.773, 24.085], [5.531, 6.404, 15.186], [6.461, 6.935, 17.448], [2.123, 2.028, 22.13], [8.709, 3.62, 20.318], [2.121, 9.027, 22.126], [-0.276, 7.402, 16.548], [4.52, 10.772, 24.135], [4.518, 7.27, 24.137], [4.176, 5.637, 18.644], [4.956, 7.51, 18.831], [0.709, 10.778, 22.612], [2.194, 2.001, 19.944], [7.372, 5.524, 22.133], [9.769, 7.274, 24.139], [4.894, 2.246, 13.988], [7.327, 7.278, 24.088], [9.134, 8.567, 19.348], [5.962, 3.772, 22.613], [7.404, 2.019, 19.905], [0.712, 3.778, 22.614], [1.786, 0.575, 16.519], [1.0, 7.31, 20.49], [7.373, 2.027, 22.132], [6.492, 7.23, 20.301], [7.33, 3.776, 24.09], [2.532, 5.611, 20.017], [3.371, 9.021, 23.711], [8.622, 9.025, 23.716], [7.553, 5.289, 20.003], [5.958, 7.272, 22.614], [8.625, 5.524, 23.717], [2.077, 7.277, 24.081], [3.376, 2.022, 23.714], [0.891, 3.762, 20.407], [10.087, 3.683, 18.808], [5.96, 10.773, 22.613], [-0.407, 9.027, 22.326], [3.424, 3.665, 20.114], [5.873, 1.868, 18.526], [3.319, 2.012, 18.035], [3.61, 8.896, 18.324], [8.625, 2.027, 23.717], [2.337, 9.036, 20.029], [-0.405, 2.031, 22.326], [2.122, 5.522, 22.128], [0.707, 7.276, 22.61], [0.947, 10.685, 20.517], [2.562, 2.823, 15.289], [-0.407, 5.526, 22.324], [3.61, 7.382, 20.387], [6.302, 5.454, 16.456], [0.577, 5.612, 14.551], [0.599, 1.717, 18.627], [6.898, 1.088, 15.725], [4.259, 4.606, 12.07], [5.435, 0.679, 14.805], [2.506, 7.859, 15.734], [0.996, 9.083, 18.502], [0.809, 9.249, 14.691], [1.669, 2.358, 16.677], [3.427, 0.346, 19.931], [9.4, 10.418, 17.29], [9.541, 0.801, 14.476], [-0.317, 10.373, 18.927], [0.788, 7.432, 15.161], [4.792, 6.063, 13.411], [4.342, 10.553, 16.17], [0.007, 2.68, 16.214], [2.434, 9.622, 15.314], [6.655, 4.678, 18.32], [9.218, 5.615, 18.863], [6.101, 9.31, 18.538], [3.585, 3.373, 13.538], [7.748, 4.916, 15.805], [3.636, 5.01, 14.351], [6.52, 5.656, 12.984]]}, "run_times": ["melt and quench of 2 cells with the learned potential PET-MAD, 64 runs (171 atoms): 2,274 to 5,690 s each on 4 vCPUs (AMD EPYC, Intel Xeon).", "r²SCAN relaxation, 128 runs (171 atoms): 137 to 883 s each on 16 vCPUs (AMD EPYC, Intel Xeon).", "HSE06 single point, 3 runs (171 atoms): 1,009 to 1,162 s each on 16 vCPUs (AMD EPYC)."]}